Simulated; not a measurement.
{"formula": "In2As", "space_group": "P-3m1", "property": "electric field gradients and quadrupole couplings", "method": {"name": "r²SCAN+rVV10", "program": "dft", "known_error": "In our tests on 74 crystals, 83 quadrupole couplings of various elements lay typically 10% from the measured ones, and within 25% four times in five, though small ones can be far off."}, "notes": ["The gradients are for atoms at rest. Vzz is the tensor's principal value of largest size. A coupling is the size of eQVzz/h, for the isotope's tabulated quadrupole moment Q (Stone, IAEA, INDC(NDS)-0833, 2021).", "Spin–orbit coupling is left out, which can move the gradients at and beside In. In our tests it moved some heavy elements' by next to nothing, and Bi's in Bi₂Se₃ by over half."], "caution": "Some of these results are doubtful; see the notes after them.", "values": {"sites": {"In": {"Vzz_1e21_V_per_m2": -3.51, "asymmetry": 0.0, "isotope": "115In", "quadrupole_coupling_size_MHz": 65.5, "highest_NQR_line_MHz": 10.9}, "As": {"Vzz_1e21_V_per_m2": 3.35, "asymmetry": 0.0, "Vzz_axis": "along c", "isotope": "75As", "quadrupole_coupling_size_MHz": 25.2, "highest_NQR_line_MHz": 12.6}}}, "structure": {"cell": {"a": 4.058, "c": 5.235}, "sites": [["In", "2d", "1/3", "2/3", 0.2969], ["As", "1a", 0, 0, 0]], "relaxed_in": "r²SCAN+rVV10", "starting_structure": "a calculated one from the Alexandria database"}, "ground_state": {"method": "r²SCAN+rVV10", "program": "dft", "energy_above_hull_meV_per_atom": 68, "magnetic_order": "none"}, "notes_on_the_results": {"notes": ["By Löwdin's projections, As's p orbital along the axis of Vzz holds 1.21 electrons, and the two across it 1.24 each on average. These counts move charge from anions to cations, so they compare only between sites with like neighbours, and to about 0.03 electron. In our tests an imbalance of under 0.2 electron followed the gradient poorly.", "At In, a coarser mesh of k-points may change the gradient by up to a quarter, or by 0.04 × 10²¹ V/m² where it is small."]}, "run_times": {"this_property": ["r²SCAN+rVV10 single point with electric field gradients, 2 runs (3 atoms): 7 s (6,174 k-points) and 17 s (16,896 k-points) on 16 vCPUs (AMD EPYC).", "r²SCAN+rVV10 single point (3 atoms, 3,328 k-points): 23 s on 4 vCPUs (AMD EPYC).", "Together these used 7.9 vCPU-minutes."]}}